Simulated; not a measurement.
{"formula": "InNb3(PO4)6", "space_group": "R3", "property": "dielectric response", "method": {"name": "r²SCAN perturbation theory, at 0 K", "program": "dft", "known_error": "In our tests against measurements, in r²SCAN, electronic permittivities under 5, in transition metals' compounds, were typically 10% off (4 crystals), and static ones under 20 were 4% off (85, mostly measured at room temperature)."}, "notes": ["The indices and the reflectance, at normal incidence, hold well below the gap and above the vibrations, and the polarisability is by Clausius and Mossotti's relation. A single permittivity is a mean over directions, and the single index and the reflectance follow from the mean electronic permittivity. The principal indices are listed lowest first, and the birefringence is their spread.", "Tensors have x along a and y in the plane of a and b, and a Born tensor is that of the atom at its site's listed position, with a row for each direction of the field. An element's sites are numbered in the structure's order.", "The listed frequencies are harmonic, at Γ and transverse, with each degenerate set given once. Stability away from Γ wasn't calculated.", "The static permittivity is for a cell that keeps its shape, so it leaves out any part from a piezoelectric strain.", "The remaining notes are on the crystal's structure and ground state.", "In a wide-gap oxide of Ti, V, Nb, Ta, Mo or W, the gap in r²SCAN is typically 0 to 15% below the measured edge of absorption, by our tests."], "structure": {"cell": {"a": 8.691, "c": 22.374}, "sites": [["In", "3a", 0, 0, 0.0006], ["Nb", "3a", 0, 0, 0.2186], ["Nb", "3a", 0, 0, 0.5009], ["Nb", "3a", 0, 0, 0.7171], ["P", "9b", 0.0019, 0.7181, 0.1087], ["P", "9b", 0.0557, 0.3835, 0.2763], ["O", "9b", 0.0058, 0.8136, 0.4545], ["O", "9b", 0.0174, 0.1902, 0.2689], ["O", "9b", 0.0531, 0.8432, 0.7647], ["O", "9b", 0.0616, 0.8389, 0.0558], ["O", "9b", 0.1588, 0.4811, 0.2199], ["O", "9b", 0.1594, 0.6874, 0.8322], ["O", "9b", 0.1704, 0.4431, 0.6143], ["O", "9b", 0.1803, 0.4631, 0.3307]], "relaxed_in": "r²SCAN", "starting_structure": "a guess, made by putting other elements into another crystal's structure, and relaxing or resizing it with learned potentials"}, "values": {"static_permittivity": 10.8, "electronic_permittivity": 3.25, "ionic_permittivity": 7.55, "refractive_index": 1.8, "principal_refractive_indices": [1.782, 1.815, 1.815], "birefringence": 0.033, "reflectance_below_the_gap": 0.082, "electronic_polarisability_Å3_per_formula_unit": 50.0, "static_permittivity_tensor": [[10.9, 0, 0], [0, 10.9, 0], [0, 0, 10.6]], "electronic_permittivity_tensor": [[3.29, 0, 0], [0, 3.29, 0], [0, 0, 3.18]], "born_charges_e": [{"site": "In", "mean": 3.84, "tensor": [[3.89, 0.21, 0], [-0.21, 3.89, 0], [0, 0, 3.74]]}, {"site": "Nb1", "mean": 7.06, "tensor": [[7.29, 0.3, 0], [-0.3, 7.29, 0], [0, 0, 6.59]]}, {"site": "Nb2", "mean": 6.86, "tensor": [[7.0, 0.18, 0], [-0.18, 7.0, 0], [0, 0, 6.58]]}, {"site": "Nb3", "mean": 7.04, "tensor": [[6.85, 0.58, 0], [-0.58, 6.85, 0], [0, 0, 7.42]]}, {"site": "P1", "mean": 4.75, "tensor": [[5.01, -0.44, 0.19], [0.23, 5.03, 1.14], [1.36, 1.12, 4.2]]}, {"site": "P2", "mean": 4.64, "tensor": [[3.7, -0.11, -0.22], [0.57, 5.57, 0.28], [-0.63, 1.17, 4.64]]}, {"site": "O1", "mean": -2.4, "tensor": [[-1.64, 1.25, 0.68], [1.17, -3.84, -1.22], [0.91, -1.58, -1.73]]}, {"site": "O2", "mean": -2.45, "tensor": [[-1.31, 0.81, 0.45], [1.24, -4.24, -1.48], [0.68, -1.52, -1.79]]}, {"site": "O3", "mean": -2.48, "tensor": [[-2.33, 1.55, -0.95], [1.68, -3.21, 1.21], [-1.26, 1.73, -1.91]]}, {"site": "O4", "mean": -1.76, "tensor": [[-1.36, 0.31, -0.34], [0.14, -1.9, 0.55], [-0.37, 0.55, -2.02]]}, {"site": "O5", "mean": -2.21, "tensor": [[-1.29, -0.6, 0.7], [-0.85, -2.71, 1.61], [0.83, 1.21, -2.65]]}, {"site": "O6", "mean": -2.29, "tensor": [[-3.2, 0, -2.11], [-0.09, -1.11, 0.03], [-1.55, 0.18, -2.56]]}, {"site": "O7", "mean": -1.8, "tensor": [[-1.48, -0.39, -0.21], [-0.63, -2.53, -0.42], [-0.5, -0.64, -1.39]]}, {"site": "O8", "mean": -2.26, "tensor": [[-1.27, -0.55, -0.56], [-0.77, -2.59, -1.55], [-0.8, -1.64, -2.91]]}], "infrared_active_frequencies_cm-1": [62, 100, 110, 112, 123, 130, 137, 142, 152, 161, 169, 172, 181, 204, 209, 222, 230, 239, 259, 272, 282, 284, 290, 299, 308, 313, 325, 335, 358, 364, 376, 405, 417, 417, 434, 435, 441, 453, 541, 556, 558, 559, 575, 584, 595, 601, 625, 630, 654, 663, 902, 918, 922, 939, 941, 956, 1046, 1054, 1068, 1102, 1162, 1186, 1189, 1194, 1210, 1285], "permittivity_that_each_adds": [0.0, 0.02, 0.01, 0.02, 0.04, 0.0, 0.01, 0.02, 0.06, 0.0, 0.02, 0.21, 0.0, 0.09, 0.8, 0.11, 0.15, 0.01, 0.01, 0.32, 0.78, 0.02, 0.47, 0.0, 0.28, 0.22, 1.74, 0.43, 0.01, 0.01, 0.12, 0.02, 0.02, 0.0, 0.01, 0.01, 0.0, 0.02, 0.02, 0.0, 0.01, 0.0, 0.04, 0.0, 0.0, 0.0, 0.06, 0.0, 0.0, 0.0, 0.4, 0.32, 0.35, 0.0, 0.09, 0.0, 0.01, 0.03, 0.03, 0.0, 0.0, 0.04, 0.08, 0.0, 0.01, 0.0], "other_optical_frequencies_cm-1": [], "highest_polar_longitudinal_frequency_cm-1": 1288}, "ground_state": {"method": "r²SCAN", "program": "dft", "energy_above_hull_meV_per_atom": 0, "magnetic_order": "none"}, "notes_on_the_results": {"notes": ["Of the 7.55 that the ions add to the mean permittivity, 1.74 comes from the vibration at 325 cm⁻¹ (kinetic energy 72% O and 25% Nb), 0.80 from that at 209 cm⁻¹ (72% O and 20% Nb) and 0.78 from that at 282 cm⁻¹ (64% O and 30% Nb). The lowest vibration that adds 0.1 or more is at 172 cm⁻¹ (61% O, 21% Nb and 18% P), and adds 0.21. The polar vibrations' mean frequency, weighted by what each adds and taken over inverse squares, is 293 cm⁻¹. That leaves out those under 130 cm⁻¹, which together add only 0.10.", "The lowest optical vibration's kinetic energy is 88% O, and the highest one's 64% O and 36% P."]}, "run_times": {"this_property": ["r²SCAN DFPT Γ-point phonons, permittivity and Born charges with their ground state (34 atoms, 25 k-points, further k-points of its own for the field's response): 70 s on 16 vCPUs (AMD EPYC)."]}}